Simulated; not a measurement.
{"material": "TaB on diamond(001)", "family": "contacts to diamond", "design": {"semiconductor": "diamond", "face": "(001)", "contact": "TaB", "termination": null}, "name": "TaB on diamond(001)", "semiconductor": "diamond", "semiconductor_face": "(001)", "contact": "TaB", "contact_structure": "relaxed from COD 2310099", "contact_space_group": "Cmcm", "spin": "none, so any magnetic order is left out", "terminating_element": null, "segregated_element": null, "method": "Periodic cells of alternating semiconductor and contact, each with two interfaces and its own orientation of the contact, which takes the strain. The learned potential PET-MAD chose each cell's endings and arrangement. Our DFT code then relaxed all but the semiconductor's middle in r²SCAN (PAW, 480 eV). A barrier joins r²SCAN's Fermi level to the bulk's HSE06 band edges through the electrostatic potential in that middle, with spin–orbit coupling in the valence edge. It and the interface energy are means of the cell's two interfaces. The interface energy is against the bulk semiconductor and the strained contact, whose strain energy is the learned potential's, at the chemical potentials given, which are in the middle of any range that is left free, and against the pure element for any added atoms. That with no reservoir has each cell at the potentials that favour it least, of those that the two crystals allow. A relaxation has settled once its forces are under 0.12 eV/Å and the next step promises under 0.03 eV, or once they are under 0.35 eV/Å and two steps have gained under 0.03 eV.", "check_against_measurements": {"summary": "This method failed its comparison with measurements on such contacts. Against published hole barriers of 38 contacts on bare or terminated diamond, it was 0.62 eV off (root mean square), and 0.31 eV too high on average. The difference between two contacts or terminations was 0.66 eV off, which ties with the 0.67 eV of predicting none. Compounds and interface energies are unchecked. That comparison came before terminated faces were made to keep their order, and a rerun of most of those cases was no better. The calculated gap is 5.30 eV, against a measured 5.47 (as quoted by Baumann and Nemanich, Journal of Applied Physics 83, 2072, 1998). So these values are this method's, and aren't known to be a real contact's.", "properties": {}}, "notes": ["with one cell, the barrier is that of the arrangement found, and another search could give a different one", "every interface is clean and at 0 K; the search lets the outer 3 to 4 Å of each crystal mix, which for a reactive metal can take up most or all of the contact, as that may be only 11 Å thick", "the search is short and can miss the lowest arrangement, and the barriers have no image lowering or band bending", "the k-mesh is shifted to leave out the zone's centre, so states at a band's very edge aren't sampled; a negative barrier means that the Fermi level lies in the band, and its size is rough", "VASP supplied the band edges' small steps from the k-mesh to the true extrema, and the spin–orbit shift"], "electron_barrier_eV": 4.51, "hole_barrier_eV": 0.79, "hse06_band_gap_eV": 5.3, "interface_energy_J_per_m2": 4.6, "interface_energy_with_no_reservoir_J_per_m2": 4.6, "values_are": "means over the cells", "cells_without_a_result": 0, "barrier_standard_error_eV": 0.14, "barrier_standard_error_is": "from the 0.14 eV by which such a contact's cells usually scatter", "chemical_potentials_against_the_elements_eV": {"C": 0.0, "Ta": -0.88, "B": -0.88}, "cells": [{"contact_face": "(010)", "contact_strains_percent": [0.9, -2.9], "area_angstrom2": 50.7, "formula": "C163B30Ta30", "electron_barrier_eV": 4.51, "hole_barrier_eV": 0.79, "interface_energy_J_per_m2": 4.6, "k_mesh": [4, 4, 1], "largest_force_eV_per_angstrom": 0.31, "relaxation_settled": true, "thickest_mixed_layer_angstrom": 0.0, "contact_atoms": 60, "contact_atoms_over_3.6_angstrom_from_the_semiconductors": 33, "structure_from_the_learned_potential": {"lattice_angstrom": [[5.035, 5.035, 0.0], [-5.035, 5.035, 0.0], [0.379, 1.539, 32.189]], "species": ["Ta", "Ta", "Ta", "Ta", "Ta", "B", "B", "B", "B", "B", "B", "B", "B", "B", "B", "Ta", "Ta", "Ta", "Ta", "Ta", "C", "C", "C", "C", "C", "C", "C", "C", "C", "C", "C", "C", "C", "C", "C", "C", "C", "C", "C", "C", "C", "C", "C", "C", "C", "C", "C", "C", "C", "C", "C", "C", "C", "C", "C", "C", "C", "C", "C", "C", "C", "C", "C", "C", "C", "C", "C", "C", "C", "C", "C", "C", "C", "C", "C", "C", "C", "C", "C", "C", "C", "C", "C", "C", "C", "C", "C", "C", "C", "C", "C", "C", "C", "C", "C", "C", "C", "C", "C", "C", "C", "C", "C", "C", "C", "C", "C", "C", "C", "C", "C", "C", "C", "C", "C", "C", "C", "C", "C", "C", "C", "C", "C", "C", "C", "C", "C", "C", "C", "C", "C", "C", "C", "C", "C", "C", "C", "C", "C", "C", "C", "C", "C", "C", "C", "C", "C", "C", "C", "C", "C", "C", "C", "C", "C", "C", "C", "C", "C", "C", "C", "C", "C", "C", "C", "C", "C", "C", "C", "C", "C", "C", "C", "C", "C", "C", "C", "C", "C", "C", "C", "C", "C", "Ta", "Ta", "Ta", "Ta", "Ta", "B", "B", "B", "B", "B", "B", "B", "B", "B", "B", "Ta", "Ta", "Ta", "Ta", "Ta", "Ta", "Ta", "Ta", "Ta", "Ta", "B", "B", "B", "B", "B", "B", "B", "B", "B", "B", "Ta", "Ta", "Ta", "Ta", "Ta"], "cartesian_positions_angstrom": [[4.644, 4.759, -14.333], [-2.395, 3.749, -14.327], [-1.39, 6.779, -14.321], [0.635, 2.754, -14.324], [1.629, 5.763, -14.304], [-3.405, 5.764, -13.6], [-1.392, 1.753, -13.566], [-0.386, 4.739, -13.558], [2.643, 3.759, -13.556], [0.624, 7.785, -13.554], [-3.919, 4.238, -12.629], [3.153, 5.306, -12.622], [2.13, 2.241, -12.596], [0.109, 6.236, -12.591], [-0.874, 3.234, -12.591], [0.129, 1.191, -11.788], [-1.953, 5.254, -11.748], [-0.886, 8.344, -11.683], [2.15, 7.29, -11.676], [1.145, 4.233, -11.662], [0.036, 6.495, -11.025], [2.501, 4.251, -9.77], [-0.026, 9.307, -9.763], [-2.497, 4.162, -9.753], [2.486, 5.947, -9.732], [-2.503, 5.818, -9.713], [0.028, 4.24, -9.706], [-0.012, 0.874, -9.686], [0.016, 5.862, -9.681], [3.761, 3.901, -8.949], [-3.782, 3.874, -8.964], [-1.238, 3.849, -8.932], [1.264, 3.874, -8.904], [-3.77, 6.198, -8.909], [3.763, 6.22, -8.89], [-1.26, 6.194, -8.888], [1.267, 6.215, -8.858], [-1.265, 7.561, -8.104], [1.279, 2.519, -8.102], [1.255, 7.572, -8.095], [-1.25, 2.525, -8.094], [-3.772, 5.027, -7.926], [3.765, 5.045, -7.916], [-1.257, 5.028, -7.91], [1.271, 5.04, -7.893], [2.518, 2.524, -7.172], [-2.511, 2.519, -7.167], [0.001, 7.552, -7.175], [0.011, 2.51, -7.18], [0.0, 10.072, -7.075], [-2.519, 5.032, -7.064], [2.525, 5.033, -7.053], [0.001, 5.025, -7.056], [-2.521, 6.313, -6.221], [-0.0, 1.276, -6.231], [-0.0, 6.302, -6.226], [-0.004, 8.798, -6.235], [2.52, 3.762, -6.219], [2.525, 6.31, -6.218], [-2.525, 3.76, -6.229], [0.006, 3.75, -6.232], [-1.257, 6.306, -5.34], [1.252, 1.276, -5.334], [3.778, 3.758, -5.332], [1.253, 8.797, -5.338], [1.261, 6.307, -5.336], [-1.254, 1.281, -5.332], [-1.258, 3.761, -5.341], [1.258, 3.756, -5.335], [-3.777, 5.034, -4.458], [-1.257, 5.035, -4.453], [3.778, 5.038, -4.458], [-1.259, 7.547, -4.44], [1.258, 5.03, -4.454], [1.257, 2.519, -4.437], [1.259, 7.553, -4.444], [-1.258, 2.523, -4.439], [0.0, 0.0, -3.561], [0.0, 2.518, -3.561], [-2.518, 2.518, -3.561], [-2.518, 5.036, -3.561], [2.518, 2.518, -3.561], [2.518, 5.036, -3.561], [0.0, 5.036, -3.561], [0.0, 7.553, -3.561], [0.0, 1.259, -2.67], [0.0, 3.777, -2.67], [-2.518, 3.777, -2.67], [-2.518, 6.294, -2.67], [2.518, 3.777, -2.67], [2.518, 6.294, -2.67], [0.0, 6.294, -2.67], [0.0, 8.812, -2.67], [-3.777, 3.777, -1.78], [1.259, 1.259, -1.78], [-1.259, 1.259, -1.78], [-1.259, 3.777, -1.78], [-1.259, 6.294, -1.78], [3.777, 3.777, -1.78], [1.259, 3.777, -1.78], [1.259, 6.294, -1.78], [-3.777, 5.036, -0.89], [1.259, 2.518, -0.89], [-1.259, 2.518, -0.89], [-1.259, 5.036, -0.89], [-1.259, 7.553, -0.89], [3.777, 5.036, -0.89], [1.259, 5.036, -0.89], [1.259, 7.553, -0.89], [-2.518, 2.518, 0.0], [-2.518, 5.036, 0.0], [0.0, 0.0, 0.0], [0.0, 2.518, 0.0], [0.0, 5.036, 0.0], [0.0, 7.553, 0.0], [2.518, 2.518, 0.0], [2.518, 5.036, 0.0], [-2.518, 3.777, 0.89], [-2.518, 6.294, 0.89], [0.0, 1.259, 0.89], [0.0, 3.777, 0.89], [0.0, 6.294, 0.89], [0.0, 8.812, 0.89], [2.518, 3.777, 0.89], [2.518, 6.294, 0.89], [-1.259, 1.259, 1.78], [-1.259, 3.777, 1.78], [-3.777, 3.777, 1.78], [1.259, 1.259, 1.78], [1.259, 3.777, 1.78], [1.259, 6.294, 1.78], [-1.259, 6.294, 1.78], [3.777, 3.777, 1.78], [-1.259, 2.518, 2.67], [-1.259, 5.036, 2.67], [-3.777, 5.036, 2.67], [1.259, 2.518, 2.67], [1.259, 5.036, 2.67], [1.259, 7.553, 2.67], [-1.259, 7.553, 2.67], [3.777, 5.036, 2.67], [0.0, 0.0, 3.561], [0.0, 2.518, 3.561], [-2.518, 2.518, 3.561], [-2.518, 5.036, 3.561], [2.518, 2.518, 3.561], [2.518, 5.036, 3.561], [0.0, 5.036, 3.561], [0.0, 7.553, 3.561], [2.521, 3.777, 4.399], [-0.002, 3.776, 4.404], [-2.521, 3.779, 4.412], [0.002, 8.808, 4.402], [-0.005, 1.264, 4.497], [2.516, 6.298, 4.495], [0.006, 6.298, 4.501], [-2.513, 6.283, 4.503], [1.262, 3.775, 5.244], [-1.253, 3.766, 5.256], [3.778, 3.765, 5.252], [1.25, 8.818, 5.259], [-3.772, 6.297, 5.421], [3.766, 6.296, 5.417], [1.258, 6.301, 5.435], [-1.247, 6.278, 5.436], [1.255, 2.612, 6.208], [3.794, 4.942, 6.208], [-1.26, 7.628, 6.25], [-1.262, 2.603, 6.266], [1.256, 4.946, 6.245], [1.253, 7.664, 6.258], [-1.253, 4.917, 6.259], [-3.777, 4.948, 6.259], [-2.522, 2.975, 7.065], [2.549, 4.657, 7.061], [2.489, 2.903, 7.065], [-2.519, 4.582, 7.06], [0.03, 2.879, 7.077], [0.006, 4.572, 7.086], [-0.012, 8.015, 7.084], [-0.017, 9.706, 7.086], [2.696, 5.363, 8.379], [-2.702, 7.227, 8.376], [-0.001, 1.26, 8.952], [1.988, 7.289, 9.082], [-1.992, 5.303, 9.081], [0.842, 4.238, 9.108], [-0.847, 8.355, 9.107], [2.06, 2.334, 9.939], [2.966, 5.22, 9.942], [-1.07, 3.218, 9.957], [-3.974, 4.336, 9.958], [-0.004, 6.294, 9.995], [-3.522, 5.816, 10.884], [-1.523, 1.741, 10.886], [0.514, 7.812, 10.961], [-0.524, 4.781, 10.962], [2.512, 3.778, 10.968], [4.536, 4.791, 11.655], [0.489, 2.766, 11.656], [-2.523, 3.778, 11.675], [1.497, 5.788, 11.694], [-1.508, 6.805, 11.695], [2.514, 3.78, 13.502], [-1.515, 1.762, 13.5], [0.5, 7.812, 13.508], [-0.509, 4.783, 13.509], [-3.529, 5.797, 13.501], [1.505, 5.793, 14.249], [-2.524, 3.78, 14.251], [4.529, 4.786, 14.247], [-1.514, 6.802, 14.25], [0.498, 2.773, 14.245], [1.003, 4.283, 15.295], [2.011, 7.304, 15.294], [-1.012, 8.311, 15.296], [-2.021, 5.291, 15.295], [-0.004, 1.262, 15.287], [-0.003, 6.3, 16.041], [-4.033, 4.282, 16.042], [3.017, 5.293, 16.033], [2.01, 2.27, 16.035], [-1.012, 3.277, 16.035]]}, "structure_relaxed_in_r2scan": {"lattice_angstrom": [[5.035, 5.035, 0.0], [-5.035, 5.035, 0.0], [0.312, 1.436, 32.198]], "species": ["Ta", "Ta", "Ta", "Ta", "Ta", "B", "B", "B", "B", "B", "B", "B", "B", "B", "B", "Ta", "Ta", "Ta", "Ta", "Ta", "C", "C", "C", "C", "C", "C", "C", "C", "C", "C", "C", "C", "C", "C", "C", "C", "C", "C", "C", "C", "C", "C", "C", "C", "C", "C", "C", "C", "C", "C", "C", "C", "C", "C", "C", "C", "C", "C", "C", "C", "C", "C", "C", "C", "C", "C", "C", "C", "C", "C", "C", "C", "C", "C", "C", "C", "C", "C", "C", "C", "C", "C", "C", "C", "C", "C", "C", "C", "C", "C", "C", "C", "C", "C", "C", "C", "C", "C", "C", "C", "C", "C", "C", "C", "C", "C", "C", "C", "C", "C", "C", "C", "C", "C", "C", "C", "C", "C", "C", "C", "C", "C", "C", "C", "C", "C", "C", "C", "C", "C", "C", "C", "C", "C", "C", "C", "C", "C", "C", "C", "C", "C", "C", "C", "C", "C", "C", "C", "C", "C", "C", "C", "C", "C", "C", "C", "C", "C", "C", "C", "C", "C", "C", "C", "C", "C", "C", "C", "C", "C", "C", "C", "C", "C", "C", "C", "C", "C", "C", "C", "C", "C", "C", "Ta", "Ta", "Ta", "Ta", "Ta", "B", "B", "B", "B", "B", "B", "B", "B", "B", "B", "Ta", "Ta", "Ta", "Ta", "Ta", "Ta", "Ta", "Ta", "Ta", "Ta", "B", "B", "B", "B", "B", "B", "B", "B", "B", "B", "Ta", "Ta", "Ta", "Ta", "Ta"], "cartesian_positions_angstrom": [[4.712, 4.858, -14.327], [-2.334, 3.85, -14.322], [-1.328, 6.872, -14.342], [0.688, 2.848, -14.324], [1.705, 5.855, -14.314], [-3.34, 5.863, -13.588], [-1.325, 1.851, -13.533], [-0.324, 4.832, -13.549], [2.704, 3.859, -13.52], [0.695, 7.882, -13.543], [-3.862, 4.355, -12.617], [3.229, 5.422, -12.587], [2.198, 2.331, -12.601], [0.16, 6.347, -12.61], [-0.798, 3.332, -12.573], [0.206, 1.304, -11.73], [-1.882, 5.326, -11.734], [-0.827, 8.394, -11.706], [2.174, 7.402, -11.669], [1.247, 4.412, -11.634], [0.091, 6.548, -11.024], [2.509, 4.225, -9.772], [-0.022, 9.286, -9.775], [-2.497, 4.14, -9.776], [2.483, 5.972, -9.748], [-2.522, 5.843, -9.744], [0.043, 4.202, -9.727], [-0.02, 0.878, -9.688], [0.027, 5.88, -9.686], [3.769, 3.892, -8.938], [-3.785, 3.866, -8.961], [-1.241, 3.847, -8.941], [1.278, 3.87, -8.9], [-3.775, 6.207, -8.91], [3.759, 6.223, -8.903], [-1.268, 6.198, -8.905], [1.268, 6.213, -8.862], [-1.265, 7.56, -8.109], [1.266, 2.521, -8.096], [1.256, 7.562, -8.098], [-1.253, 2.523, -8.101], [-3.775, 5.028, -7.935], [3.758, 5.046, -7.923], [-1.255, 5.024, -7.93], [1.273, 5.037, -7.899], [2.518, 2.517, -7.178], [-2.513, 2.531, -7.173], [-0.002, 7.564, -7.183], [-0.0, 2.511, -7.171], [-0.005, 10.067, -7.08], [-2.517, 5.027, -7.08], [2.521, 5.035, -7.054], [0.002, 5.03, -7.066], [-2.51, 6.304, -6.235], [0.003, 1.266, -6.23], [-0.004, 6.313, -6.236], [-0.005, 8.8, -6.233], [2.515, 3.759, -6.227], [2.513, 6.314, -6.226], [-2.516, 3.765, -6.229], [0.002, 3.759, -6.23], [-1.256, 6.308, -5.339], [1.264, 1.269, -5.344], [3.773, 3.764, -5.342], [1.258, 8.799, -5.344], [1.254, 6.312, -5.34], [-1.261, 1.273, -5.343], [-1.256, 3.759, -5.339], [1.258, 3.76, -5.336], [-3.777, 5.033, -4.456], [-1.258, 5.033, -4.456], [3.777, 5.035, -4.455], [-1.259, 7.556, -4.445], [1.259, 5.036, -4.455], [1.259, 2.514, -4.445], [1.258, 7.556, -4.445], [-1.258, 2.514, -4.444], [0.0, 0.0, -3.561], [0.0, 2.518, -3.561], [-2.518, 2.518, -3.561], [-2.518, 5.036, -3.561], [2.518, 2.518, -3.561], [2.518, 5.036, -3.561], [0.0, 5.036, -3.561], [0.0, 7.553, -3.561], [0.0, 1.259, -2.67], [0.0, 3.777, -2.67], [-2.518, 3.777, -2.67], [-2.518, 6.294, -2.67], [2.518, 3.777, -2.67], [2.518, 6.294, -2.67], [0.0, 6.294, -2.67], [0.0, 8.812, -2.67], [-3.777, 3.777, -1.78], [1.259, 1.259, -1.78], [-1.259, 1.259, -1.78], [-1.259, 3.777, -1.78], [-1.259, 6.294, -1.78], [3.777, 3.777, -1.78], [1.259, 3.777, -1.78], [1.259, 6.294, -1.78], [-3.777, 5.036, -0.89], [1.259, 2.518, -0.89], [-1.259, 2.518, -0.89], [-1.259, 5.036, -0.89], [-1.259, 7.553, -0.89], [3.777, 5.036, -0.89], [1.259, 5.036, -0.89], [1.259, 7.553, -0.89], [-2.518, 2.518, 0.0], [-2.518, 5.036, 0.0], [0.0, 0.0, 0.0], [0.0, 2.518, 0.0], [0.0, 5.036, 0.0], [0.0, 7.553, 0.0], [2.518, 2.518, 0.0], [2.518, 5.036, 0.0], [-2.518, 3.777, 0.89], [-2.518, 6.294, 0.89], [0.0, 1.259, 0.89], [0.0, 3.777, 0.89], [0.0, 6.294, 0.89], [0.0, 8.812, 0.89], [2.518, 3.777, 0.89], [2.518, 6.294, 0.89], [-1.259, 1.259, 1.78], [-1.259, 3.777, 1.78], [-3.777, 3.777, 1.78], [1.259, 1.259, 1.78], [1.259, 3.777, 1.78], [1.259, 6.294, 1.78], [-1.259, 6.294, 1.78], [3.777, 3.777, 1.78], [-1.259, 2.518, 2.67], [-1.259, 5.036, 2.67], [-3.777, 5.036, 2.67], [1.259, 2.518, 2.67], [1.259, 5.036, 2.67], [1.259, 7.553, 2.67], [-1.259, 7.553, 2.67], [3.777, 5.036, 2.67], [0.0, 0.0, 3.561], [0.0, 2.518, 3.561], [-2.518, 2.518, 3.561], [-2.518, 5.036, 3.561], [2.518, 2.518, 3.561], [2.518, 5.036, 3.561], [0.0, 5.036, 3.561], [0.0, 7.553, 3.561], [2.518, 3.776, 4.402], [-0.003, 3.78, 4.405], [-2.518, 3.777, 4.412], [0.002, 8.808, 4.406], [0.002, 1.259, 4.496], [2.515, 6.298, 4.502], [-0.003, 6.294, 4.505], [-2.516, 6.29, 4.502], [1.257, 3.786, 5.25], [-1.252, 3.768, 5.262], [3.779, 3.769, 5.252], [1.252, 8.818, 5.263], [-3.772, 6.294, 5.422], [3.774, 6.297, 5.418], [1.251, 6.304, 5.435], [-1.254, 6.282, 5.439], [1.246, 2.61, 6.202], [3.79, 4.947, 6.202], [-1.259, 7.631, 6.252], [-1.264, 2.599, 6.265], [1.26, 4.957, 6.251], [1.255, 7.655, 6.258], [-1.256, 4.929, 6.26], [-3.773, 4.954, 6.263], [-2.519, 2.965, 7.067], [2.56, 4.647, 7.048], [2.476, 2.907, 7.048], [-2.519, 4.587, 7.07], [0.021, 2.872, 7.078], [0.004, 4.584, 7.101], [-0.003, 8.008, 7.102], [-0.021, 9.718, 7.078], [2.756, 5.362, 8.37], [-2.758, 7.227, 8.369], [-0.002, 1.26, 8.932], [1.98, 7.258, 9.07], [-1.99, 5.336, 9.075], [0.85, 4.247, 9.091], [-0.861, 8.342, 9.091], [2.063, 2.334, 9.948], [2.966, 5.224, 9.947], [-1.06, 3.2, 9.919], [-3.984, 4.353, 9.922], [-0.003, 6.294, 9.981], [-3.537, 5.82, 10.865], [-1.507, 1.738, 10.862], [0.517, 7.818, 10.924], [-0.528, 4.775, 10.924], [2.512, 3.78, 10.958], [4.549, 4.78, 11.659], [0.48, 2.779, 11.66], [-2.522, 3.778, 11.651], [1.496, 5.789, 11.698], [-1.504, 6.808, 11.698], [2.513, 3.778, 13.494], [-1.514, 1.759, 13.508], [0.501, 7.807, 13.52], [-0.511, 4.779, 13.52], [-3.53, 5.793, 13.508], [1.503, 5.792, 14.26], [-2.522, 3.779, 14.249], [4.529, 4.784, 14.257], [-1.516, 6.799, 14.258], [0.5, 2.769, 14.251], [1.003, 4.279, 15.287], [2.01, 7.302, 15.293], [-1.012, 8.312, 15.286], [-2.021, 5.287, 15.291], [-0.004, 1.259, 15.29], [-0.008, 6.295, 16.041], [-4.026, 4.281, 16.038], [3.017, 5.293, 16.027], [2.009, 2.268, 16.026], [-1.011, 3.274, 16.029]]}}], "run_times": ["structure search with the learned potential PET-MAD, 3 runs (196 to 244 atoms): 1,202 to 1,744 s each on 16 vCPUs (AMD EPYC).", "r²SCAN relaxation in our DFT code (223 atoms): 220 s on 16 vCPUs (AMD EPYC).", "r²SCAN single point in our DFT code (223 atoms): 374 s on 16 vCPUs (AMD EPYC)."]}